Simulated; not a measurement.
{"formula": "In(TeO3)F", "space_group": "P2_1/c", "property": "electronic permittivity and Born charges", "method": {"name": "HSE06 perturbation theory, with the ions held, on the structure from r²SCAN+rVV10", "program": "dft", "known_error": "In our tests of HSE06 on 19 crystals without moments, the electronic permittivity was typically 2% from the measured one, and at worst 35% too low."}, "notes": ["Those differ slightly, which adds to the error of any difference between the runs, and can by itself fail a check.", "The indices and the reflectance, at normal incidence, hold well below the gap and above the vibrations, and the polarisability is by Clausius and Mossotti's relation. A single permittivity is a mean over directions, and the single index and the reflectance follow from the mean electronic permittivity. The principal indices are listed lowest first, and the birefringence is their spread.", "Tensors have x along a and y in the plane of a and b, and a Born tensor is that of the atom at its site's listed position, with a row for each direction of the field. An element's sites are numbered in the structure's order.", "The structure's stability wasn't tested in HSE06.", "The values leave out spin–orbit coupling.", "The remaining notes are on the crystal's structure and ground state.", "The gap in r²SCAN+rVV10 is typically 20 to 30% too narrow, by our tests."], "caution": "Some of these results are doubtful; see the notes after them.", "values": {"electronic_permittivity": 3.59, "refractive_index": 1.89, "principal_refractive_indices": [1.776, 1.929, 1.971], "birefringence": 0.195, "reflectance_below_the_gap": 0.095, "electronic_polarisability_Å3_per_formula_unit": 9.48, "electronic_permittivity_tensor": [[3.19, 0, 0.16], [0, 3.72, 0], [0.16, 0, 3.85]], "born_charges_e": [{"site": "In", "mean": 3.36, "tensor": [[2.9, -0.22, -0.02], [0.03, 3.87, -0.31], [-0.04, -0.33, 3.3]]}, {"site": "Te", "mean": 4.19, "tensor": [[3.34, 0.2, 0.59], [0.23, 4.31, -0.15], [0.43, -0.15, 4.91]]}, {"site": "O1", "mean": -1.91, "tensor": [[-2.21, -0.12, 0.15], [-0.59, -2.1, 0.46], [0.05, 0.3, -1.41]]}, {"site": "O2", "mean": -2.01, "tensor": [[-1.39, 0.5, -0.09], [0.94, -2.36, 0.29], [-0.56, 0.74, -2.27]]}, {"site": "O3", "mean": -2.1, "tensor": [[-1.04, -0.19, -0.31], [-0.46, -1.9, 0.11], [0.2, 0.05, -3.35]]}, {"site": "F", "mean": -1.54, "tensor": [[-1.61, -0.45, -0.32], [-0.17, -1.81, -0.61], [-0.08, -0.54, -1.19]]}]}, "structure": {"cell": {"a": 8.135, "b": 5.359, "c": 7.87, "beta": 88.37}, "sites": [["In", "4e", 0.1379, 0.2276, 0.3238], ["Te", "4e", 0.2974, 0.706, 0.1359], ["O", "4e", 0.0988, 0.5994, 0.668], ["O", "4e", 0.161, 0.0766, 0.5695], ["O", "4e", 0.2707, 0.5656, 0.3576], ["F", "4e", 0.3777, 0.051, 0.2781]], "relaxed_in": "r²SCAN+rVV10", "starting_structure": "a measured one from the Crystallography Open Database"}, "ground_state": {"method": "r²SCAN+rVV10", "program": "dft", "energy_above_hull_meV_per_atom": 0, "magnetic_order": "none"}, "notes_on_the_results": {"notes": ["The field's k-mesh was a little too coarse. So HSE06's response is corrected by two thirds of the change that r²SCAN shows from that mesh to a converged one, since HSE06's electronic permittivity changed by about that share in our tests. Uncorrected, the mean electronic permittivity is 3.55.", "Light that passes straight through the layers has indices of 1.929 and 1.962, which differ by 0.033."]}, "run_times": {"this_property": ["HSE06 single point (24 atoms, 8 k-points): 14 s on 16 vCPUs (AMD EPYC).", "HSE06 DFPT permittivity and Born charges with their ground state (24 atoms, 8 k-points): 8.8 min on 16 vCPUs (AMD EPYC).", "r²SCAN DFPT permittivity and Born charges with their ground state (24 atoms, 8 k-points): 52 s on 16 vCPUs (AMD EPYC).", "r²SCAN DFPT permittivity and Born charges with their ground state (24 atoms, 24 k-points, further k-points of its own for the field's response): 19 s on 16 vCPUs (AMD EPYC).", "Together these used 2.7 vCPU-hours."]}}